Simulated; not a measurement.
{"formula": "Zn4TeSe3", "space_group": "P-43m", "property": "point defect", "of": {"defect": "Se on Te's site"}, "method": {"name": "DD-RSH-CAM supercell at one k-point, with the atoms relaxed from where r²SCAN+rVV10 left them after a search in PBEsol, and corrected for its size, with r²SCAN+rVV10's changes of energy in a larger supercell of 96 atoms", "program": "VASP 6.6.1, with our DFT code for the band gap and the permittivities, and pydefect 0.10.1 for the correction", "known_error": "This sort of defect wasn't checked systematically, but donors' levels deeper than 0.1 eV were 0.4 eV from measured ones on average, and anion vacancies' 0.2 eV; those tests had no larger supercell and no relaxation in the hybrid."}, "notes": ["Charges from +2 to −2 were calculated, in a supercell of 48 atoms whose images lie 10.0 Å apart. There, at one mean-value k-point, away from Γ, VASP relaxed 15 defect structures with PBEsol, and then, with r²SCAN+rVV10, the best at each charge that the defect held. A relaxation stops, often at its first step in the second functional, once it is predicted to gain under 4 meV more in the first or 8 meV in the second, and that gain is counted. One that runs out of steps may have up to 50 meV left. The size correction (after Kumagai and Oba) uses a static permittivity of 9.7.", "An electron that might trap itself beside it wasn't sought. Only the nearest neighbours are listed, so longer bonds may be left out.", "The remaining notes are on the crystal's structure and ground state.", "The gap in r²SCAN+rVV10 is typically 20 to 30% too narrow, by our tests.", "With spin–orbit coupling a gap in r²SCAN+rVV10 is usually too narrow, so it needn't be nearer the real one than the gap without."], "caution": "Some of these results are doubtful; see the notes after them.", "values": {"host_band_gap_eV": 2.61, "stable_charges": [0], "transition_levels": []}, "structure": {"cell": {"a": 5.754}, "sites": [["Zn", "4e", 0.2591, 0.2591, 0.2591], ["Te", "1a", 0, 0, 0], ["Se", "3c", 0, 0.5, 0.5]], "relaxed_in": "r²SCAN+rVV10", "starting_structure": "an ordered model of a disordered alloy, made by putting other elements into a structure from the Materials Project or the Crystallography Open Database and relaxing it with the learned potential PET-OMat"}, "ground_state": {"method": "r²SCAN+rVV10", "program": "our DFT code", "energy_above_hull_meV_per_atom": 20, "magnetic_order": "none"}, "notes_on_the_results": {"notes": ["VASP then relaxed the perfect cell and four of the defect's structures in DD-RSH-CAM, on the same lattice but without dispersion forces. The perfect cell's atoms moved by up to 0.02 Å, which gained 0.01 eV, and the defect's structures were given the same moves beforehand. The valence-band top is the perfect cell's highest level, moved by r²SCAN's step from its k-point to the true top. The gap of 2.61 eV is DD-RSH-CAM's by our DFT code on r²SCAN's structure, less the 0.04 eV by which relaxing narrowed it at the cell's k-point. These values leave out spin–orbit coupling, which narrows the ground state's gap by 0.17 eV. DD-RSH-CAM's share of exact exchange falls from 100% at short range to 15% at long range, which is the inverse of the crystal's electronic permittivity, and is half way between at 0.4 Å.", "With r²SCAN+rVV10, VASP also relaxed the states that are stable or nearly so in a larger supercell, of 96 atoms whose images lie 14.1 Å apart, and corrected them likewise. That changed their energies by 0.00 eV at 0. DD-RSH-CAM wasn't run in that cell, and its energies at those charges are given the same changes.", "The defect is neutral at every Fermi level, with no level found in the gap. No positive state was found to be stable in the gap. No negative state was found to be stable in the gap.", "Counting from the valence-band top, the study from r²SCAN+rVV10's energies, in HSE06's gap of 2.1 eV, has no level in the gap.", "At a charge of 0, it has 4 Zn at 2.45 Å, where Te had 4 Zn at 2.59 Å.", "The defect's own relaxation in DD-RSH-CAM gained 0.05 eV at +2, 0.01 eV at 0, 0.05 eV at −1 and 0.06 eV at −2.", "At a charge of −2 at least one starting structure didn't settle, or rearranged the whole cell, and is left out."]}, "run_times": {"this_property": ["Our DFT code, r²SCAN DFPT permittivity and Born charges with their ground state (8 atoms, 5×5×5 k-mesh, 7×7×7 k-mesh for the density and further k-points of its own for the field's response): 69 s on 4 vCPUs (AMD EPYC).", "Our DFT code, RPA@r²SCAN dielectric matrix at one q-point with its ground state (8 atoms, 4 k-points, 795 empty bands, 150 eV screening cutoff): 10 s on 16 vCPUs (AMD EPYC).", "Our DFT code, DD-RSH-CAM single point (8 atoms, 54 k-points): 24 s on 16 vCPUs (AMD EPYC).", "Our DFT code, r²SCAN single point, 2 runs (8 atoms): 8 s (54 k-points) and 8 s (256 k-points) on 4 vCPUs (AMD EPYC).", "Our DFT code, r²SCAN single point with band energies, 3 runs (8 atoms): from 7 s (54 k-points, bands at 3 k-points) to 10 s (54 k-points, bands at 36 k-points) on 4 vCPUs (AMD EPYC), summing to 25 s.", "Our DFT code, HSE06 single point (8 atoms, 54 k-points): 17 s on 16 vCPUs (AMD EPYC).", "Our DFT code, r²SCAN DFPT Γ-point phonons, permittivity and Born charges with their ground state (8 atoms, 5×5×5 k-mesh, 7×7×7 k-mesh for the density and further k-points of its own for the field's response): 40 s on 16 vCPUs (AMD EPYC).", "pydefect, finite-size charge corrections, 20 runs: 1 to 3 s each on 4 vCPUs, summing to 40 s.", "Its runs, timed or not, include those on the perfect crystal, and the semilocal search for the defect's structures."]}}